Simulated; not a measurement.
{"material": "amorphous Sb₂₁Ge₁₀Te₅₉Se₁₀", "nominal_atomic_percent": {"Ge": 10.0, "Sb": 21.0, "Se": 10.0, "Te": 59.0}, "how_its_cells_were_made": "A learned potential (a NEP) cooled 6 melts of about 100 atoms (starting temperature 1200 K) at 0.7 to 2.1 K/ps, under 0.3 GPa, and another, PET-MAD, annealed them. VASP, in r²SCAN+rVV10 without spin, then relaxed each glass's atoms and volume at 0 K. The melts were cooled under a load, which was chosen to bring six trial glasses near their measured densities. So fast a quench leaves more disorder than a real glass has, and the composition may really crystallise or unmix.", "cell": "Number 4 of 6. One cell's values scatter about the glass's.", "atoms_in_the_cell": {"Ge": 10, "Sb": 22, "Se": 10, "Te": 60}, "structure": {"method": "A learned potential's quench, last relaxed in r²SCAN+rVV10 by our DFT code.", "cubic_cell_side_angstrom": 15.146, "positions_angstrom": {"Ge": [[0.84, 7.21, 3.09], [12.35, 5.96, 3.03], [9.77, 14.8, 5.95], [15.11, 3.62, 4.12], [2.09, 4.08, 12.83], [10.72, 3.23, 4.78], [7.63, 1.42, 3.68], [14.08, 4.21, 8.29], [12.33, 10.08, 10.07], [4.15, 0.18, 3.33]], "Sb": [[0.15, 11.23, 7.92], [11.06, 11.27, 5.73], [2.8, 11.59, 14.15], [8.5, 3.87, 9.74], [10.31, 7.69, 8.44], [8.89, 0.01, 13.69], [2.47, 4.05, 7.59], [14.48, 11.05, 3.22], [11.79, 11.65, 15.05], [8.71, 4.47, 1.64], [6.87, 12.51, 6.73], [9.44, 0.25, 10.2], [9.01, 8.74, 1.36], [10.07, 6.53, 13.08], [12.81, 14.79, 3.27], [1.45, 14.81, 5.3], [4.37, 9.84, 2.14], [5.16, 14.97, 12.79], [3.93, 11.38, 8.93], [7.33, 11.96, 15.01], [2.75, 6.69, 0.08], [0.21, 0.85, 9.85]], "Se": [[7.9, 1.15, 6.04], [2.89, 4.6, 4.97], [9.77, 13.11, 4.28], [12.68, 3.54, 3.09], [9.74, 1.79, 2.67], [6.43, 14.64, 2.96], [0.7, 5.81, 8.27], [1.28, 5.28, 1.77], [3.68, 1.09, 5.5], [5.71, 13.39, 8.79]], "Te": [[12.86, 8.89, 7.8], [5.81, 4.88, 6.14], [4.45, 6.24, 8.25], [2.97, 12.72, 11.6], [14.02, 12.13, 10.58], [2.85, 13.06, 3.55], [3.34, 2.1, 1.78], [8.37, 5.12, 7.14], [10.64, 2.29, 8.74], [12.05, 0.97, 5.87], [8.29, 4.26, 13.3], [5.63, 9.63, 11.02], [11.99, 4.98, 14.52], [7.21, 9.82, 7.66], [1.28, 9.19, 1.43], [6.4, 3.66, 3.15], [2.18, 0.74, 14.72], [9.73, 10.08, 10.1], [4.6, 10.29, 6.23], [6.62, 1.53, 14.57], [0.33, 14.6, 12.37], [4.96, 7.15, 2.81], [11.45, 13.36, 12.77], [13.09, 14.27, 9.02], [11.99, 5.1, 7.02], [14.08, 10.31, 13.75], [4.86, 9.58, 14.48], [1.98, 13.38, 8.08], [1.81, 9.01, 8.88], [13.89, 3.15, 10.69], [9.32, 13.73, 0.98], [5.18, 5.15, 10.71], [0.93, 6.47, 12.91], [9.06, 9.96, 13.9], [9.57, 13.3, 8.08], [9.84, 6.15, 3.75], [9.03, 9.12, 5.66], [7.28, 10.61, 2.61], [14.16, 12.97, 1.05], [14.06, 6.74, 4.85], [4.44, 13.64, 0.1], [7.16, 7.29, 10.91], [2.92, 2.88, 10.7], [2.73, 7.24, 4.98], [0.18, 1.05, 2.94], [11.14, 5.83, 10.54], [2.91, 8.42, 11.41], [4.27, 4.42, 14.22], [12.88, 7.26, 0.87], [15.1, 2.38, 6.69], [13.07, 8.44, 11.98], [10.54, 2.56, 13.0], [1.63, 10.31, 5.4], [6.91, 1.44, 9.94], [0.34, 2.85, 14.35], [13.76, 13.0, 5.24], [11.8, 9.88, 3.35], [7.01, 6.79, 0.62], [7.26, 13.09, 12.19], [13.01, 0.44, 13.49]]}}, "density": {"method": "The volume that VASP's r²SCAN+rVV10 gave after the learned potential's quench.", "known_error": "It was about 4% under the measured density in 32 chalcogenide glasses and films.", "g_per_cm3": 5.66}, "thermal_conductivity": {"method": "Calculated by the harmonic theory of Allen and Feldman, in r²SCAN+rVV10 without spin, by our plane-wave PAW DFT code. That relaxed the cell's atoms again at its volume, to 0.003 eV/Å, and found its force constants by perturbation theory, at 300 eV and Γ. They were interpolated to 4×4×4 wavevectors, with the long-ranged forces of the Born charges. A mode's diffusivity sums its couplings to the others by the heat flux, and we gave that sum's delta function a Gaussian's standard deviation of 0.27 meV, which is four spacings of the lower half of the modes. The modes have Bose–Einstein statistics, and the structure is frozen at every temperature. Anharmonicity, the long free paths of sound waves, any electrons' heat and a film's interfaces are left out.", "known_error": "It usually reads low, and it failed its check on changes. For about 35 chalcogenide glasses and films at room temperature, it gave a median of about 0.75 of the measured value, and 0.6 to 1.15 for eight in ten. Most bulk selenides read about 0.7, as did Ge₂Sb₂Te₅, the best-measured film, while one laboratory's films and two Te-rich glasses mostly read high. It followed the changes among bulk Ge–Ga–Se glasses, but among like tellurides it did worse than assuming none. Other temperatures are unchecked, and many such glasses soften or crystallise below 600 K.", "at_300_k_w_per_m_k": 0.162, "along_x_y_and_z_at_300_k_w_per_m_k": [0.173, 0.164, 0.149], "by_temperature_w_per_m_k": {"100 K": 0.152, "150 K": 0.158, "200 K": 0.16, "250 K": 0.162, "300 K": 0.162, "400 K": 0.163, "500 K": 0.163, "600 K": 0.163}}, "dielectric_response": {"method": "Perturbation theory in r²SCAN+rVV10 by our DFT code, on one shifted k-point, with the ions' part from the harmonic modes at Γ. One soft mode can dominate that part in a cell.", "known_error": "These weren't checked against measurements, and defect levels in a quenched cell's gap can inflate them. In 99 chalcogenide cells the electronic constant was a median 6% above that of a method in VASP, and the static one 9%. In this cell, the program warned that the k-points may be too few for this response.", "electronic_dielectric_constant": 19.8, "static_dielectric_constant": 52.6, "mean_born_charges_e": {"Ge": 2.56, "Sb": 3.77, "Se": -2.16, "Te": -1.45}}, "notes_on_the_results": {"remarks": ["1 of the 6 melts showed Bragg peaks at first, and ended amorphous only when cooled again, faster."]}, "run_times": ["r²SCAN+rVV10 relaxation, perturbation theory with a field and Allen–Feldman sums in our DFT code (102 atoms): 4,114 s on 16 vCPUs (AMD EPYC)."]}